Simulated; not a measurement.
{"subject": "A step of wet etching: the Si–O bond of SiF₂–O in the ring SiF₂O(SiH₂O), attacked in water by F⁻, with 3 further water molecules", "context": "The cluster is a free molecule that stands for one site of strained SiO₂, with no lattice to hold it. The etchant is met in ammonium fluoride and buffered HF. Clusters and etchants are crossed systematically, so this needn't be a workable etch, and one step's rate isn't a film's etch rate.", "cluster_smiles": "F[Si:1]1(F)O[SiH2][O:2]1", "etchant_smiles": "[F-:3]", "numbered_atoms": "1 is the centre, 2 leaves it, and 3 or an atom like it attacks. Protons on N, O, S and halogens are free to move, so the names are of the starting forms.", "total_charge": -1, "method": {"search": "A learned potential (OrbMol-v2), with a correction for the solvent that we fitted to DFT, searched at random for the complexes, intermediates and saddles, with protons passing directly or by way of the other molecules. It kept only paths on which the named etchant breaks the named bond, though a water may bind the centre too, and which leave the cluster's other bonds whole. So an attack by another of the molecules, on another bond or on a capping group may be faster. Most of that search ran on a quicker network that we taught to copy the potential, which then refined the lowest. All structures are closed shells, so no path by way of radicals, or of the solid's own electrons and holes, was searched.", "structures_and_vibrations": "B3LYP-D4 in PySCF, in a C-PCM continuum of water with SMD's radii (but at least 2 Å for metals), then converged the lowest candidates, followed each saddle downhill to both its ends by relaxations in short steps, and gave the vibrations, by differences of its forces. Its basis is def2-SVP on H to F, and def2-TZVP on heavier atoms without the main groups' f functions, with diffuse functions on N, chalcogens and halogens. Every structure, vibration and energy here is from DFT or beyond. ", "energies": "Final energies are single points by PySCF, in the def2-TZVPD basis with density fitting, in SMD's continuum of water at 25 °C, with SMD18's radii for Br and I and at least 2 Å for each metal. Elements past Kr have def2's scalar-relativistic core potentials, and there is no other relativity, no spin–orbit coupling and no counterpoise correction. The second continuum is C-PCM, with 1.2 times the van der Waals radii (1.32 Å for H, and at least 2.4 Å for metals) and no surface tensions. The values in a vacuum are on the same structures. There most ions with two or more negative charges don't bind their last electrons, which only the basis holds in. CCSD(T) is a composite estimate of its basis limit in a vacuum, with ωB97M-V's solvation energy added: Hartree–Fock in quadruple zeta, MP2's correlation extrapolated from triple and quadruple zeta (both by PySCF), and Psi4's DLPNO-CCSD(T) less its local MP2 in triple zeta, with its normal cut-offs, but for a tight one on pairs and looser ones on triples. The bases are jun-cc-pV(n+d)Z for H, B to F and Al to Cl, cc-pwCVnZ for the d block, and aug-cc-pwCVnZ less its highest diffuse shell for the heavier p block, with core potentials from Cu on. The d block's outer cores and the heavier p block's d shells are correlated, and other cores are frozen. On 14 small reactions of ours, the local approximation was 0.014 eV (0.6% of their mean size) from canonical CCSD(T) on average, and at most 0.04 eV (3%), and bound every complex a little too weakly.", "charges_and_bond_orders": "Charges, Wiberg's bond orders (both in intrinsic atomic orbitals) and frontier levels are ωB97M-V's in SMD. Atoms are numbered by their lines in that point's own structure, and angles are in degrees.", "free_energies": "A free energy adds to each method's energy the zero-point and thermal terms of a rigid rotor and harmonic oscillator, with Grimme's free-rotor entropy for soft modes, at 1 mol/L. Each state is the lowest arrangement that was found for it, with no symmetry number or entropy of conformers, so values are for one bond. Changes of conformer and of hydrogen bonds, the moves of protons away from an intermediate's centre or within the reactants' and products' complexes, and a metal's uptake of water are all taken to be fast.", "barriers_and_rates": "The barrier is the largest rise in free energy along the path, from the separate reactants, their complex, or any intermediate that is reached before that rise's top. B3LYP-D4, with estimated thermal terms, judges which minima off the path are so reached. But where such a minimum seemed deep enough to raise the barrier, and its way in lay within about 30 kJ/mol of that top, ωB97M-V at 25 °C settles it for all methods. Every method's barrier is along the path that is lowest by ωB97M-V, which needn't be its own lowest. Rates are Eyring's, with no tunnelling or recrossing. The continuum is that of pure water at 25 °C at every temperature, which is a rough stand-in for a hot or concentrated bath, and its own entropy is counted in the energy. Bringing molecules together costs a gas's entropy here, so a barrier from the separate reactants probably grows too fast with temperature, by roughly 15 kJ/mol in 100 K, and these rates give no reliable activation energy."}, "known_errors": "These calculations missed their check against measurements, in every method. On 31 measured rates of molecules in water, ωB97M-V's barriers are 13 kJ/mol (17%) off on average, which is over a hundredfold in rate. It orders 49 of 53 clearly different pairs of molecules' rates rightly, but its differences are about as far off as the measured ones are large. Against 19 etch rates of Si, Ge and their compounds, each taken as one site's barrier, it's 27 kJ/mol (30%) off, and orders only 16 of 21 clear pairs rightly, so it doesn't predict selectivities. Its 22 activation energies are 30 kJ/mol (51%) too low on average. No molecule tested an oxidation, fluoride's attack on Si, or any bond of Si or Ge but Si–O, and nothing tested HfO₂, ZrO₂, a low-k film or any III–V compound but AlN. For Si–O bonds, ωB97M-V's barriers are 13 kJ/mol (19%) too high on average for four methylsiloxanes with H₃O⁺ and OH⁻, but 30 (30%) too low against six etch rates of silica. In our own tests, three new searches in place of the one, with an earlier and less thorough way of following them up, moved 102 barriers by 4 kJ/mol (6%) on average, 13 of them by over 10, and by at most 26. Converging and vibrating the structures again in a triple-zeta basis on every atom moved 21 smaller cases' barriers by 1.2 kJ/mol (1.4%) on average, and by at most 4. The forces leave out the grid's response. Adding it, on a finer grid, moved 34 structures' free energies by 0.3 kJ/mol on average (0.4% of a typical barrier), and by at most 3.", "separate_reactants": {"about": "The zero of every level is the cluster alone at 1 mol/L, and the etchant together with its waters at 1 mol/L, each in the continuum.", "cluster": {"centre": "Si2", "centre's_charge": 2.08, "centre's_neighbours": [{"atoms": "Si2–O6", "group": "O(Si), which leaves", "length_ang": 1.643, "bond_order": 0.72, "charge": -1.04, "hydrogen_bonds_accepted": 0}, {"atoms": "Si2–F1", "group": "F", "length_ang": 1.581, "bond_order": 0.68, "charge": -0.55, "hydrogen_bonds_accepted": 0, "angle_from_the_leaving_atom": 115}, {"atoms": "Si2–F3", "group": "F", "length_ang": 1.581, "bond_order": 0.68, "charge": -0.55, "hydrogen_bonds_accepted": 0, "angle_from_the_leaving_atom": 115}, {"atoms": "Si2–O4", "group": "O(Si)", "length_ang": 1.643, "bond_order": 0.72, "charge": -1.04, "hydrogen_bonds_accepted": 0, "angle_from_the_leaving_atom": 91}], "highest_filled_eV": -11.884, "lowest_empty_eV": 0.687}, "etchant_with_its_waters": {"molecules": "F⁻ + 3 H₂O", "highest_filled_eV": -11.043, "imaginary_modes_counted_as_real_per_cm": ["44i"]}}, "mechanism": "associative: the centre takes a new group, and the bond breaks afterwards", "lowest_path_found": [{"point": "held point 1", "what": "No lower saddle was found for this part, in which Si2–F7 forms. In its place this is the structure relaxed with Si2–F7 held apart, from which DFT falls to the bonded side when it's let go.", "force_left_on_that_bond_eV_per_ang": 0.09, "free_energy_at_25_C_kJ_per_mol": {"ωB97M-V": 33.8, "PBE0-D3(BJ)": 35.8, "r²SCAN-D4": 30.4, "LC-ωPBE-D3(BJ)": 36.5, "CCSD(T)": 36.5, "ωB97M-V in C-PCM": 37.6}, "energy_without_thermal_terms_by_ωB97M-V_kJ_per_mol": -24.0, "centre": "Si2", "centre's_charge": 2.05, "centre's_neighbours": [{"atoms": "Si2–O6", "group": "O(Si), which leaves", "length_ang": 1.649, "bond_order": 0.72, "charge": -1.04, "hydrogen_bonds_accepted": 0}, {"atoms": "Si2–F1", "group": "F", "length_ang": 1.579, "bond_order": 0.68, "charge": -0.55, "hydrogen_bonds_accepted": 0, "angle_from_the_leaving_atom": 113}, {"atoms": "Si2–F3", "group": "F", "length_ang": 1.579, "bond_order": 0.68, "charge": -0.55, "hydrogen_bonds_accepted": 0, "angle_from_the_leaving_atom": 114}, {"atoms": "Si2–O4", "group": "O(Si)", "length_ang": 1.646, "bond_order": 0.72, "charge": -1.02, "hydrogen_bonds_accepted": 0, "angle_from_the_leaving_atom": 91}, {"atoms": "Si2–F7", "group": "F", "length_ang": 3.277, "bond_order": 0.03, "charge": -0.7, "hydrogen_bonds_accepted": 3, "angle_from_the_leaving_atom": 166}], "other_imaginary_modes_counted_as_real_per_cm": ["18i"]}, {"point": "intermediate 1", "what": "an adduct", "molecules": "Si₂H₂O₂F₃⁻ + 3 H₂O", "free_energy_at_25_C_kJ_per_mol": {"ωB97M-V": -71.6, "PBE0-D3(BJ)": -68.0, "r²SCAN-D4": -74.2, "LC-ωPBE-D3(BJ)": -66.1, "CCSD(T)": -72.1, "ωB97M-V in C-PCM": -75.8}, "energy_without_thermal_terms_by_ωB97M-V_kJ_per_mol": -140.4, "centre": "Si2", "centre's_charge": 2.01, "centre's_neighbours": [{"atoms": "Si2–O6", "group": "O(Si), which leaves", "length_ang": 1.833, "bond_order": 0.48, "charge": -1.02, "hydrogen_bonds_accepted": 2}, {"atoms": "Si2–F1", "group": "F", "length_ang": 1.668, "bond_order": 0.55, "charge": -0.63, "hydrogen_bonds_accepted": 0, "angle_from_the_leaving_atom": 174}, {"atoms": "Si2–F3", "group": "F", "length_ang": 1.629, "bond_order": 0.6, "charge": -0.6, "hydrogen_bonds_accepted": 0, "angle_from_the_leaving_atom": 91}, {"atoms": "Si2–O4", "group": "O(Si)", "length_ang": 1.699, "bond_order": 0.66, "charge": -1.05, "hydrogen_bonds_accepted": 0, "angle_from_the_leaving_atom": 82}, {"atoms": "Si2–F7", "group": "F", "length_ang": 1.63, "bond_order": 0.6, "charge": -0.6, "hydrogen_bonds_accepted": 0, "angle_from_the_leaving_atom": 91}]}, {"point": "saddle 1", "what": "Between the two ends of its descents, Si2–O6 breaks.", "unstable_mode_per_cm": "195i", "that_mode_mostly_changes": ["Si2–O6"], "free_energy_at_25_C_kJ_per_mol": {"ωB97M-V": -54.5, "PBE0-D3(BJ)": -51.1, "r²SCAN-D4": -61.4, "LC-ωPBE-D3(BJ)": -44.7, "CCSD(T)": -55.5, "ωB97M-V in C-PCM": -59.7}, "energy_without_thermal_terms_by_ωB97M-V_kJ_per_mol": -121.0, "centre": "Si2", "centre's_charge": 2.06, "centre's_neighbours": [{"atoms": "Si2–O6", "group": "O(Si), which leaves", "length_ang": 2.357, "bond_order": 0.2, "charge": -1.04, "hydrogen_bonds_accepted": 2}, {"atoms": "Si2–F1", "group": "F", "length_ang": 1.598, "bond_order": 0.64, "charge": -0.57, "hydrogen_bonds_accepted": 0, "angle_from_the_leaving_atom": 83}, {"atoms": "Si2–F3", "group": "F", "length_ang": 1.619, "bond_order": 0.61, "charge": -0.6, "hydrogen_bonds_accepted": 0, "angle_from_the_leaving_atom": 175}, {"atoms": "Si2–O4", "group": "O(Si)", "length_ang": 1.624, "bond_order": 0.77, "charge": -1.04, "hydrogen_bonds_accepted": 0, "angle_from_the_leaving_atom": 74}, {"atoms": "Si2–F7", "group": "F", "length_ang": 1.599, "bond_order": 0.64, "charge": -0.57, "hydrogen_bonds_accepted": 0, "angle_from_the_leaving_atom": 83}]}, {"point": "the products' complex", "molecules": "Si₂H₄O₃F₃⁻ + 2 H₂O", "free_energy_at_25_C_kJ_per_mol": {"ωB97M-V": -137.7, "PBE0-D3(BJ)": -130.5, "r²SCAN-D4": -141.8, "LC-ωPBE-D3(BJ)": -131.6, "CCSD(T)": -136.1, "ωB97M-V in C-PCM": -145.6}, "energy_without_thermal_terms_by_ωB97M-V_kJ_per_mol": -211.2, "centre": "Si2", "centre's_charge": 2.0, "centre's_neighbours": [{"atoms": "Si2–O6", "group": "OH(Si), which leaves", "length_ang": 3.83, "bond_order": 0, "charge": -0.94, "hydrogen_bonds_accepted": 0}, {"atoms": "Si2–F1", "group": "F", "length_ang": 1.706, "bond_order": 0.49, "charge": -0.65, "hydrogen_bonds_accepted": 0}, {"atoms": "Si2–F3", "group": "F", "length_ang": 1.645, "bond_order": 0.59, "charge": -0.61, "hydrogen_bonds_accepted": 0}, {"atoms": "Si2–O4", "group": "O(Si)", "length_ang": 1.66, "bond_order": 0.68, "charge": -1.03, "hydrogen_bonds_accepted": 0}, {"atoms": "Si2–F7", "group": "F", "length_ang": 1.708, "bond_order": 0.5, "charge": -0.66, "hydrogen_bonds_accepted": 0}, {"atoms": "Si2–O10", "group": "OH", "length_ang": 1.678, "bond_order": 0.68, "charge": -0.88, "hydrogen_bonds_accepted": 1}]}], "barrier": {"at_25_C_kJ_per_mol": {"ωB97M-V": 33.8, "PBE0-D3(BJ)": 35.8, "r²SCAN-D4": 30.4, "LC-ωPBE-D3(BJ)": 36.5, "CCSD(T)": 36.5, "ωB97M-V in C-PCM": 37.6}, "range_over_the_methods_kJ_per_mol": 7.2, "that_range_as_percent_of_ωB97M-V's_barrier": 21, "by_ωB97M-V_it_runs": "from the separate reactants to held point 1", "its_parts_by_ωB97M-V_kJ_per_mol": {"energy_in_a_vacuum": -22.8, "the_continuum": -1.2, "zero_point_energy": 5.5, "thermal_enthalpy": 0.9, "minus_T_times_entropy": 51.4}, "the_same_rise_by_the_structures'_B3LYP-D4_kJ_per_mol": 32.0}, "rates": [{"celsius": 25, "barrier_by_ωB97M-V_kJ_per_mol": 33.8, "log10_of_the_rate_per_second_with_1_mol_per_L_of_etchant": {"ωB97M-V": 6.9, "PBE0-D3(BJ)": 6.5, "r²SCAN-D4": 7.5, "LC-ωPBE-D3(BJ)": 6.4, "CCSD(T)": 6.4, "ωB97M-V in C-PCM": 6.2}, "log10_of_the_dilute_rate_constant_from_the_separate_reactants_by_ωB97M-V_L_per_mol_s": 6.9}, {"celsius": 80, "barrier_by_ωB97M-V_kJ_per_mol": 43.7, "log10_of_the_rate_per_second_with_1_mol_per_L_of_etchant": {"ωB97M-V": 6.4, "PBE0-D3(BJ)": 6.1, "r²SCAN-D4": 6.9, "LC-ωPBE-D3(BJ)": 6.0, "CCSD(T)": 6.0, "ωB97M-V in C-PCM": 5.8}}], "no_reactants'_complex": "By ωB97M-V at 25 °C, the lowest that was found lies above both the separate reactants and a saddle or held point that leads on from it, so it's left out, and the path starts from the separate reactants.", "another_path": {"mechanism": "associative: the centre takes a new group, and the bond breaks afterwards", "points": [{"point": "held point 2", "what": "No lower saddle was found for this part, in which Si2–O10 forms and H16 moves from O10 to F7. In its place this is the structure relaxed with Si2–O10 held apart, from which DFT falls to the bonded side when it's let go.", "force_left_on_that_bond_eV_per_ang": 0.1, "free_energy_at_25_C_kJ_per_mol": {"ωB97M-V": 40.0, "PBE0-D3(BJ)": 40.6, "r²SCAN-D4": 36.9, "LC-ωPBE-D3(BJ)": 43.3, "CCSD(T)": 42.0, "ωB97M-V in C-PCM": 41.6}, "energy_without_thermal_terms_by_ωB97M-V_kJ_per_mol": -20.9, "centre": "Si2", "centre's_charge": 2.06, "centre's_neighbours": [{"atoms": "Si2–O6", "group": "O(Si), which leaves", "length_ang": 1.647, "bond_order": 0.72, "charge": -1.04, "hydrogen_bonds_accepted": 0}, {"atoms": "Si2–F1", "group": "F", "length_ang": 1.581, "bond_order": 0.67, "charge": -0.55, "hydrogen_bonds_accepted": 0, "angle_from_the_leaving_atom": 113}, {"atoms": "Si2–F3", "group": "F", "length_ang": 1.579, "bond_order": 0.68, "charge": -0.55, "hydrogen_bonds_accepted": 0, "angle_from_the_leaving_atom": 114}, {"atoms": "Si2–O4", "group": "O(Si)", "length_ang": 1.645, "bond_order": 0.72, "charge": -1.02, "hydrogen_bonds_accepted": 1, "angle_from_the_leaving_atom": 91}, {"atoms": "Si2–O10", "group": "OH₂", "length_ang": 3.367, "bond_order": 0.04, "charge": -0.85, "hydrogen_bonds_accepted": 0, "angle_from_the_leaving_atom": 172}]}, {"point": "intermediate 2", "what": "an adduct", "molecules": "Si₂H₃O₃F₂⁻ + HF + 2 H₂O", "free_energy_at_25_C_kJ_per_mol": {"ωB97M-V": -63.2, "PBE0-D3(BJ)": -63.3, "r²SCAN-D4": -69.3, "LC-ωPBE-D3(BJ)": -62.1, "CCSD(T)": -59.6, "ωB97M-V in C-PCM": -71.6}, "energy_without_thermal_terms_by_ωB97M-V_kJ_per_mol": -122.0, "centre": "Si2", "centre's_charge": 1.96, "centre's_neighbours": [{"atoms": "Si2–O6", "group": "O(Si), which leaves", "length_ang": 1.942, "bond_order": 0.39, "charge": -0.98, "hydrogen_bonds_accepted": 1}, {"atoms": "Si2–F1", "group": "F", "length_ang": 1.665, "bond_order": 0.54, "charge": -0.63, "hydrogen_bonds_accepted": 0, "angle_from_the_leaving_atom": 172}, {"atoms": "Si2–F3", "group": "F", "length_ang": 1.631, "bond_order": 0.59, "charge": -0.6, "hydrogen_bonds_accepted": 0, "angle_from_the_leaving_atom": 88}, {"atoms": "Si2–O4", "group": "O(Si)", "length_ang": 1.692, "bond_order": 0.66, "charge": -1.05, "hydrogen_bonds_accepted": 0, "angle_from_the_leaving_atom": 79}, {"atoms": "Si2–O9", "group": "OH", "length_ang": 1.641, "bond_order": 0.74, "charge": -0.9, "hydrogen_bonds_accepted": 1, "angle_from_the_leaving_atom": 93}]}, {"point": "saddle 2", "what": "Between the two ends of its descents, Si2–F7 forms, Si2–O6 breaks, H14 moves from O9 to O8, H16 moves from F7 to O9 and H17 moves from O8 to O6.", "unstable_mode_per_cm": "240i", "that_mode_mostly_changes": ["F7–H16", "O9–H16", "Si2–F7"], "free_energy_at_25_C_kJ_per_mol": {"ωB97M-V": -17.9, "PBE0-D3(BJ)": -12.0, "r²SCAN-D4": -28.0, "LC-ωPBE-D3(BJ)": -13.8, "CCSD(T)": -1.8, "ωB97M-V in C-PCM": -13.9}, "energy_without_thermal_terms_by_ωB97M-V_kJ_per_mol": -89.9, "centre": "Si2", "centre's_charge": 1.91, "centre's_neighbours": [{"atoms": "Si2–O6", "group": "O(Si), which leaves", "length_ang": 1.814, "bond_order": 0.51, "charge": -1.02, "hydrogen_bonds_accepted": 1}, {"atoms": "Si2–F1", "group": "F", "length_ang": 1.672, "bond_order": 0.53, "charge": -0.63, "hydrogen_bonds_accepted": 0, "angle_from_the_leaving_atom": 91}, {"atoms": "Si2–F3", "group": "F", "length_ang": 1.679, "bond_order": 0.53, "charge": -0.64, "hydrogen_bonds_accepted": 0, "angle_from_the_leaving_atom": 94}, {"atoms": "Si2–O4", "group": "O(Si)", "length_ang": 1.787, "bond_order": 0.54, "charge": -1.08, "hydrogen_bonds_accepted": 0, "angle_from_the_leaving_atom": 81}, {"atoms": "Si2–F7", "group": "F", "length_ang": 2.133, "bond_order": 0.22, "charge": -0.56, "hydrogen_bonds_accepted": 1, "angle_from_the_leaving_atom": 84}, {"atoms": "Si2–O10", "group": "OH", "length_ang": 1.703, "bond_order": 0.65, "charge": -0.94, "hydrogen_bonds_accepted": 0, "angle_from_the_leaving_atom": 168}], "other_changing_bonds": [{"atoms": "F7–H16", "length_ang": 1.17, "bond_order": 0.38}, {"atoms": "O8–H14", "length_ang": 1.556, "bond_order": 0.18}, {"atoms": "O9–H14", "length_ang": 1.025, "bond_order": 0.66}, {"atoms": "O9–H16", "length_ang": 1.179, "bond_order": 0.45}]}, "the products' complex"], "barrier_at_25_C_kJ_per_mol": {"ωB97M-V": 45.3, "PBE0-D3(BJ)": 51.3, "r²SCAN-D4": 41.3, "LC-ωPBE-D3(BJ)": 48.3, "CCSD(T)": 57.8, "ωB97M-V in C-PCM": 57.7}}, "other_minima": [{"point": "intermediate 3", "what": "an adduct", "molecules": "Si₂H₄O₃F₃⁻ + 2 H₂O", "free_energy_at_25_C_kJ_per_mol": {"ωB97M-V": -68.1, "PBE0-D3(BJ)": -58.9, "r²SCAN-D4": -71.5, "LC-ωPBE-D3(BJ)": -62.0, "CCSD(T)": -59.6, "ωB97M-V in C-PCM": -70.9}, "energy_without_thermal_terms_by_ωB97M-V_kJ_per_mol": -148.2, "centre": "Si2", "centre's_charge": 1.94, "centre's_neighbours": [{"atoms": "Si2–O6", "group": "O(Si), which leaves", "length_ang": 1.798, "bond_order": 0.51, "charge": -1.04, "hydrogen_bonds_accepted": 1}, {"atoms": "Si2–F1", "group": "F", "length_ang": 1.684, "bond_order": 0.53, "charge": -0.64, "hydrogen_bonds_accepted": 0, "angle_from_the_leaving_atom": 96}, {"atoms": "Si2–F3", "group": "F", "length_ang": 1.682, "bond_order": 0.53, "charge": -0.64, "hydrogen_bonds_accepted": 0, "angle_from_the_leaving_atom": 92}, {"atoms": "Si2–O4", "group": "O(Si)", "length_ang": 1.791, "bond_order": 0.53, "charge": -1.09, "hydrogen_bonds_accepted": 0, "angle_from_the_leaving_atom": 82}, {"atoms": "Si2–F7", "group": "F", "length_ang": 1.681, "bond_order": 0.53, "charge": -0.64, "hydrogen_bonds_accepted": 0, "angle_from_the_leaving_atom": 170}, {"atoms": "Si2–O9", "group": "OH₂", "length_ang": 1.986, "bond_order": 0.34, "charge": -0.7, "hydrogen_bonds_accepted": 0, "angle_from_the_leaving_atom": 87}]}], "net_reaction": {"about": "That bond's reaction with the neutral reagent, between separate molecules in the continuum with no explicit water, each at 1 mol/L but for water, which is pure. Against eight measured equilibria, ωB97M-V's net reactions are 28 kJ/mol (109%) too favourable for the four in which HF replaces a borate's OH, and 6 (47%) off on average for the rest. Against the NBS tables (Wagman et al., J. Phys. Chem. Ref. Data 11, Suppl. 2, 1982), ωB97M-V in SMD hydrates a lone HF 14 kJ/mol (43%) too weakly, and a water 4 kJ/mol (16%) too strongly, which by itself makes the side with HF too high.", "smiles": "F + F[Si]1(F)O[SiH2]O1 >> O[SiH2]O[Si](F)(F)F", "free_energy_at_25_C_kJ_per_mol": {"ωB97M-V": -127.2, "PBE0-D3(BJ)": -125.5, "r²SCAN-D4": -133.8, "LC-ωPBE-D3(BJ)": -125.0, "CCSD(T)": -130.4, "ωB97M-V in C-PCM": -126.9}, "energy_without_thermal_terms_by_ωB97M-V_kJ_per_mol": -160.2}, "other_saddles_or_held_points": {"about": "These are the structures' own B3LYP-D4 energies, with no thermal terms, above the separate reactants. None is on the paths above.", "list": [{"between": ["intermediate 3", "intermediate 1"], "is_a_saddle": true, "energy_kJ_per_mol": -130.5, "changing_bonds_ang": ["Si–O 3.18"]}, {"between": ["the products' complex", "intermediate 3"], "is_a_saddle": true, "energy_kJ_per_mol": -117.6, "changing_bonds_ang": ["Si–O 1.91", "O–H 1.45", "O–H 1.05", "O–H 1.22", "O–H 1.20", "O–H 1.05", "O–H 1.46"]}, {"between": ["intermediate 2", "an adduct"], "is_a_saddle": true, "energy_kJ_per_mol": -89.5, "changing_bonds_ang": ["F–H 1.34", "O–H 1.21", "O–H 1.07", "O–H 1.20"]}, {"between": ["intermediate 3", "intermediate 2"], "is_a_saddle": true, "energy_kJ_per_mol": -89.3, "changing_bonds_ang": ["Si–F 2.13", "F–H 1.18", "O–H 1.17", "O–H 1.02", "O–H 1.56"]}, {"between": ["the reactants' complex", "an adduct"], "is_a_saddle": false, "energy_kJ_per_mol": -19.9, "changing_bonds_ang": ["Si–O 3.37"]}]}, "starts_in_the_search": 7720, "doubts": ["Some of these results are doubtful; see the notes after them."], "series": ["SiF₂ in a ring of O and SiH₂, in which what changes is the ring's size", "SiF₂–O in the ring SiF₂O(SiH₂O) with each etchant"], "structures_ang": {"the separate cluster": ["F 1.826 1.607 -0.235", "Si 0.409 0.951 -0.480", "F -0.317 1.888 -1.526", "O -0.450 0.629 0.884", "Si -0.450 -1.043 0.526", "O 0.440 -0.643 -0.879", "H 0.331 -1.830 1.488", "H -1.790 -1.560 0.222"], "held point 1": ["F -0.786 -1.860 0.436", "Si -0.913 -0.380 0.972", "F -2.025 0.324 0.098", "O 0.498 0.450 1.150", "Si 0.254 0.572 2.836", "O -1.196 -0.291 2.593", "F 0.306 -0.171 -2.063", "O 0.518 2.311 -1.318", "O 2.380 -1.107 -0.805", "O -1.813 -1.417 -2.868", "H 0.032 1.954 3.279", "H 1.248 -0.183 3.610", "H 0.426 1.372 -1.640", "H 0.661 2.206 -0.365", "H 1.591 -0.770 -1.314", "H 2.274 -0.703 0.069", "H -2.448 -1.376 -2.138", "H -1.007 -0.932 -2.533"], "intermediate 1": ["F -1.266 1.949 3.249", "Si -0.798 1.004 1.956", "F 0.763 1.033 2.421", "O -1.870 -0.239 2.395", "Si -1.492 -1.277 1.139", "O -0.410 -0.155 0.589", "F -1.164 2.183 0.892", "O -0.361 0.742 -1.995", "O 2.248 -0.866 0.032", "O 2.046 -0.318 -2.750", "H -0.884 -2.542 1.598", "H -2.631 -1.526 0.232", "H 2.608 0.415 -3.042", "H -1.149 0.384 -2.431", "H -0.421 0.430 -1.058", "H 1.335 -0.603 0.277", "H 1.163 0.093 -2.572", "H 2.284 -0.705 -0.935"], "saddle 1": ["F 1.688 1.405 -0.881", "Si 0.212 2.015 -0.864", "F 0.565 3.552 -1.229", "O -0.840 1.636 -2.042", "Si -1.314 0.022 -1.794", "O -0.418 -0.223 -0.484", "F -0.313 2.226 0.632", "O -1.220 -0.513 2.030", "O 1.432 -1.305 2.583", "O 1.756 -1.721 -0.191", "H -2.782 -0.008 -1.599", "H -0.947 -0.763 -2.996", "H -0.973 -0.369 1.071", "H -1.440 0.368 2.366", "H 1.658 -1.498 1.645", "H 0.497 -1.008 2.522", "H 0.932 -1.182 -0.366", "H 1.509 -2.634 -0.403"], "the products' complex": ["F -1.407 -0.332 0.124", "Si -0.690 -1.526 -0.861", "F -2.107 -2.360 -0.825", "O 0.444 -1.896 0.294", "Si 0.858 -1.339 1.781", "O 1.571 0.137 1.745", "F -0.055 -2.714 -1.911", "O -0.382 2.315 -1.443", "O 0.258 2.404 1.201", "O -0.427 -0.339 -2.018", "H 1.887 -2.262 2.304", "H -0.332 -1.327 2.664", "H -0.585 2.465 1.675", "H 0.011 2.396 0.239", "H 1.037 0.957 1.548", "H 0.003 -0.655 -2.825", "H 0.299 2.719 -2.002", "H -0.384 1.356 -1.689"], "held point 2": ["F 0.705 1.169 -1.493", "Si 0.470 -0.377 -1.729", "F 1.891 -1.015 -1.984", "O -0.477 -1.142 -0.622", "Si -1.647 -1.502 -1.819", "O -0.623 -0.698 -2.918", "F 0.585 1.145 2.566", "O -0.792 -1.062 2.271", "O -0.753 2.637 0.917", "O 2.379 0.101 1.003", "H -1.756 -2.942 -2.085", "H -2.916 -0.800 -1.597", "H -0.366 2.453 0.049", "H -0.711 -1.181 1.308", "H 2.814 0.833 0.542", "H 1.713 0.538 1.604", "H -0.286 -0.222 2.439", "H -0.231 2.066 1.549"], "intermediate 2": ["F -0.476 2.530 -0.947", "Si -0.613 1.158 -0.015", "F -2.229 1.078 -0.223", "O -0.014 1.919 1.373", "Si -0.133 0.665 2.465", "O -0.762 -0.285 1.276", "F -1.324 -2.563 0.990", "O 1.328 1.109 -3.443", "O 0.293 0.249 -1.038", "O 0.784 -2.399 -0.746", "H 1.181 0.223 2.976", "H -1.060 0.960 3.577", "H 1.022 2.020 -3.565", "H 0.946 0.833 -2.577", "H 0.472 -0.708 -0.847", "H -1.099 -1.541 1.142", "H 0.073 -2.665 -0.125", "H 1.611 -2.585 -0.273"], "saddle 2": ["F -0.521 -1.677 0.803", "Si 0.922 -1.145 0.149", "F 1.116 -2.484 -0.845", "O 2.292 -0.197 -0.499", "Si 1.380 0.626 -1.595", "O 0.027 -0.187 -1.105", "F 0.553 0.564 1.370", "O -2.432 0.653 -0.817", "O -1.641 1.391 1.510", "O 1.806 -1.729 1.482", "H 1.751 0.368 -3.007", "H 1.317 2.091 -1.374", "H -3.037 -0.105 -0.815", "H -2.081 1.112 0.628", "H 2.732 -1.458 1.439", "H -0.543 0.963 1.458", "H -1.519 0.274 -1.006", "H -2.122 0.940 2.224"], "intermediate 3": ["F 2.593 -1.155 0.912", "Si 1.489 0.069 0.572", "F 1.739 -0.088 -1.084", "O 0.966 0.256 2.274", "Si -0.330 -0.744 2.110", "O 0.047 -1.004 0.519", "F 2.644 1.282 0.718", "O -1.459 -1.482 -1.604", "O 0.260 1.558 0.104", "O -1.200 1.172 -2.044", "H -1.645 -0.089 2.309", "H -0.271 -1.968 2.946", "H -0.958 -2.035 -2.223", "H -0.871 -1.380 -0.803", "H -0.301 1.428 -0.727", "H 0.740 2.393 -0.013", "H -1.372 0.194 -1.991", "H -2.071 1.592 -1.974"]}, "notes_on_the_results": {"doubts": ["The highest point of the climb is held point 1, and no saddle, so the barrier is only a rough one."]}, "run_times": ["search by a learned potential (OrbMol-v2) plus a model of solvation, 2 runs (10 to 18 atoms): 170 to 1,365 s each on 16 vCPUs (AMD EPYC, Intel Xeon).", "convergence of saddles, with the descents to their ends, by B3LYP-D4 in C-PCM water, in PySCF, 9 runs (18 atoms): 204 to 495 s each on 8 vCPUs (AMD EPYC, Intel Xeon).", "relaxation of the lowest candidates by B3LYP-D4 in C-PCM water, in PySCF, 5 runs (18 atoms): 219 to 446 s each on 8 vCPUs (AMD EPYC, Intel Xeon).", "vibrations by B3LYP-D4 in C-PCM water, in PySCF, 9 runs (18 atoms): 202 to 311 s each on 16 vCPUs (AMD EPYC, Intel Xeon).", "def2-TZVPD single points in PySCF, in four functionals in SMD water, and in ωB97M-V also in C-PCM and a vacuum, 17 runs (2 to 18 atoms): 11 to 563 s each on 4 vCPUs (AMD EPYC, Intel Xeon).", "search by a learned potential (OrbMol-v2) plus a model of solvation, 3 runs (2 to 10 atoms): 11 to 271 s each on 4 vCPUs (AMD EPYC).", "relaxation of the lowest candidates by B3LYP-D4 in C-PCM water, in PySCF, 4 runs (2 to 10 atoms): 12 to 430 s each on 4 vCPUs (AMD EPYC, Intel Xeon).", "vibrations by B3LYP-D4 in C-PCM water, in PySCF, 4 runs (2 to 10 atoms): 7 to 237 s each on 4 vCPUs (AMD EPYC, Intel Xeon)."]}